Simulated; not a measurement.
{"formula": "NpPuO4", "space_group": "R-3m", "property": "Mössbauer parameters", "of": {"nucleus": "237Np"}, "method": {"name": "r²SCAN", "program": "dft", "known_error": "In our tests its isomer shifts missed 6 measured ones by 6 mm/s on average, of a range of 92."}, "notes": ["The parameters are for atoms at rest. They are calculated with harder PAW data than usual. Velocities are for the γ ray of 59.54 keV. They are calculated without the U, on the structure and in the magnetic order that r²SCAN+U gave. The coupling is eQVzz, for the ground level's tabulated quadrupole moment Q of +3886 mb (Stone, IAEA, INDC(NDS)-0833, 2021).", "The isomer shift is against NpAl₂, from the density at the nucleus by a straight line that is fitted to the measured shifts of 6 sites. So few sites, of which only one is in a metal, make the known error itself unsure. The one of Np(VI) was missed by 16 mm/s when it was left out of the fit. We haven't compared this nucleus's calculated couplings with measured ones.", "Spin–orbit coupling is left out, which can move the gradients at and beside Np and Pu. In our tests it moved some heavy elements' by next to nothing, and Bi's in Bi₂Se₃ by over half.", "The gradients are those of the magnetic state, whose order, uneven filling of the orbitals or slight distortion can give a site a gradient or an asymmetry that the structure's symmetry forbids.", "The remaining notes are on the crystal's structure and ground state.", "The ground state's moments on neptunium and plutonium are the spins alone, without the orbital moments that spin–orbit coupling brings. The real moments on neptunium and plutonium, and their order, may be quite different, or they may vanish.", "r²SCAN+U can choose the wrong magnetic order, or give one to a crystal that really has none."], "caution": "The crystal's structure or ground state is in some doubt; see the notes after the results.", "structure": {"cell": {"a": 3.814, "c": 18.981}, "sites": [["Np", "3a", 0, 0, 0], ["Pu", "3b", 0, 0, 0.5], ["O", "6c", 0, 0, 0.1261], ["O", "6c", 0, 0, 0.3747]], "relaxed_in": "r²SCAN+U (U = 1 eV on Np and 1 eV on Pu)", "starting_structure": "a calculated one from the Alexandria database"}, "values": {"sites": {"Np": {"isomer_shift_mm_per_s": -6, "quadrupole_coupling_mm_per_s": null}}}, "ground_state": {"method": "r²SCAN+U", "program": "dft", "energy_above_hull_meV_per_atom": 0, "magnetic_order": "ferromagnetic"}, "notes_on_the_results": {"notes": ["At Np the calculation gives a quadrupole coupling eQVzz of +23.84 mm/s, from Vzz = +12.2 along c (towards a neighbouring O) and η = 0, with Vzz in 10²¹ V/m².", "No quadrupole coupling is given as a value, since the f shell may be partly filled, and this calculation can't be relied on for which of its orbitals are filled.", "No hyperfine field is given, since at Np it usually comes mostly from the 5f electrons' orbital moment, which needs spin–orbit coupling.", "The remaining notes are on the crystal's structure and ground state.", "The electrons with a U may settle in several states, and this is the lowest that a search found in this cell."]}, "run_times": {"this_property": ["r²SCAN single point, 2 runs (6 atoms, spin-polarised): 13 s (108 k-points) and 29 s (500 k-points) on 4 vCPUs (AMD EPYC).", "r²SCAN single point with electric field gradients (6 atoms, 500 k-points, spin-polarised, 800 eV cutoff): 59 s on 4 vCPUs (AMD EPYC).", "Together these used 6.7 vCPU-minutes."]}}